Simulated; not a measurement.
{"formula": "Hf2GeSi", "space_group": "Amm2", "property": "band gap", "method": {"name": "HSE06, without phonons or spin–orbit coupling", "program": "dft", "known_error": "In our tests HSE06 closed several narrow gaps, of up to 0.3 eV, and an optical one of 0.75 eV. A zero can also be false where the real crystal has a lower symmetry."}, "values": {"band_gap_eV": 0.0}, "structure": {"cell": {"a": 3.775, "b": 3.73, "c": 9.91}, "sites": [["Hf", "2a", 0, 0, 0], ["Hf", "2b", 0.5, 0, 0.2906], ["Ge", "2a", 0, 0, 0.7267], ["Si", "2b", 0.5, 0, 0.5596]], "relaxed_in": "r²SCAN", "starting_structure": "a calculated one from the Alexandria database"}, "ground_state": {"method": "r²SCAN", "program": "dft", "energy_above_hull_meV_per_atom": 27, "band_gap_eV": 0.0, "band_gap_with_spin_orbit_eV": 0.0, "magnetic_order": "none"}, "notes_on_the_results": {"notes": ["The remaining notes are on the crystal's structure and ground state.", "The crystal lies 27 meV per atom above another structure of this formula, one built by analogy with a form of Ce₂GeSi, in space group P2_1/m."]}, "run_times": {"this_property": ["HSE06 single point with band energies (4 atoms, 300 k-points, bands at 8 k-points): 27 s on 16 vCPUs (Intel Xeon)."]}}